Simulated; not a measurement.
{"subject": "Segregation of Al in place of Si to the coincidence interface of tetragonal MoSi2(110) with N-terminated TiN(111)", "series": ["Guests in place of Si at the coincidence interface of tetragonal MoSi2(110) with N-terminated TiN(111), in which the guest changes", "Al in place of Si at the interfaces of MoSi2 (C11b), in which the other material or the faces that meet changes"], "method": "Plane-wave PAW r²SCAN, at a cutoff of 510 eV, with no spin–orbit coupling, zero-point energy or entropy. The periodic cell has 141 sites and one guest for every 0.71 nm² of the interface, 9.0 Å from its images. Its size is fixed, and its second interface, whose atoms are held, is 14.2 Å away across the MoSi2. The learned potential PET-MAD proposed forms at the interface from 59 starts. r²SCAN relaxed 7 of those forms, mostly the likeliest to be lowest. The perfect crystal, in a cell of 81 sites, was searched likewise. Throughout, the perfect crystal included, the guest replaces one Si atom. It may prefer another sort of site, which isn't compared here. A guest beside a vacancy wasn't tried, and a large one may lie lower there. Nor was it tried on the sites of the TiN or inside that, where it may lie lower. Relaxations ran to 0.015 eV/Å, looser than the program's default, on 6 k-points with a Gaussian smearing of 0.25 eV. Each energy is a single point on 35 k-points, at a smearing of 0.15 eV, with a search for lower electronic states, extrapolated to no smearing. In those the program solves a few k-points and interpolates to the rest, which isn't its default, and the search's trials take a coarser mesh. The other cells' meshes are about as dense. The other methods are such single points on r²SCAN's lowest structures, scaled to their own volume of MoSi2: PBEsol (480 eV, lengths × 0.9978) and RPBE (480 eV, lengths × 1.0101). Neighbours are an element's atoms up to 1.25 times as far as its nearest. A segregation energy is a form's energy less that of the guest's lowest form in the perfect crystal, so a negative one means that the interface binds it. The perfect crystal's lowest form was also relaxed in r²SCAN in a cell of 432 sites. That changes its lowest energy by -0.05 eV in r²SCAN, -0.03 eV in PBEsol and -0.03 eV in RPBE, and the segregation energies count from there. Whether the guest would dissolve or precipitate isn't tested.", "known_errors": "In our tests on 6 cases at interfaces, twice the area moved the lowest segregation energy by 0.04 eV on average (8% of the mean size, and at most 0.11 eV), and the change in the work of separation by 0.07 eV on average (8% of the mean size, and at most 0.18 eV). Harder searches on other potentials found a form over 0.05 eV lower, in the bulk or at the interface, in none of 20 random cases, and on the faces in 4 of 20. None of those tests had a compound wire or SiO2. In MoSi2 and WSi2 a defect's energy can converge slowly with the cell's size. So a weak binding's sign may differ at a lower coverage. ", "lab_check": "Too few measurements could be compared to pass or fail our segregation energies at interfaces. Against the only one, a loosely measured enthalpy at Al's interface with Al₂O₃, r²SCAN bound the guest too weakly, by 57% of the measured size.", "clean_interface": {"method": "r²SCAN", "surface_cells_of_wire_and_partner": [4, 9], "angle_between_their_shortest_lattice_vectors_deg": 0.1, "wire_strain_percent": 0, "partner_principal_strains_percent": [0.9, 0.6], "wire_thickness_A": 14.2, "partner_thickness_A": 9.4, "wire_atoms_in_a_full_layer": 12, "wire_atoms_added_at_the_interface": 6, "wires_outer_layers": [{"atoms": 6, "spacing_from_the_partners_first_layer_A": 0.97}, {"atoms": 12, "spacing_from_the_partners_first_layer_A": 3.25}], "pairs_across_the_interface": {"Mo-N": {"shortest_A": 2.11, "within_2.7_A": {"pairs_per_nm2": 8.5, "mean_A": 2.15}}, "Mo-Ti": {"shortest_A": 2.66, "within_3.77_A": {"pairs_per_nm2": 8.5, "mean_A": 2.81}}, "Si-N": {"shortest_A": 1.81, "within_2.18_A": {"pairs_per_nm2": 16.9, "mean_A": 1.86}}, "Si-Ti": {"shortest_A": 2.41, "within_3.25_A": {"pairs_per_nm2": 14.1, "mean_A": 2.8}}}, "work_of_separation_J_m2": 3.15, "parted_face": "The faces keep the interface's own arrangement or number of atoms, so they aren't both perfect.", "work_of_adhesion_against_a_perfect_face_J_m2": 2.27, "work_of_parting_one_layer_within_the_wire_J_m2": 4.23, "found_by": "learned potentials' searches over translations and the number of the wire's formula units, with the lowest forms relaxed in r²SCAN. The orientation and termination were chosen, and the interface was kept sharp."}, "in_the_perfect_crystal": [{"form": "in place of Si", "r²SCAN": {"site_without_the_guest": {"neighbours": "9 Si at a mean 2.88 Å and 5 Mo at a mean 2.60 Å", "Voronoi_volume_A3": 13.4}, "guest_to_neighbours_A": {"Si": [2.58, 2.62, 2.62, 2.62, 2.62, 3.18, 3.18, 3.18, 3.18], "Mo": [2.64, 2.66, 2.66, 2.66, 2.66]}, "guest_Voronoi_volume_A3": 13.6, "largest_move_of_the_host_A": 0.04, "guest_Bader_charge_e": 1.96, "guest_Hirshfeld_moment_muB": 0.0}, "PBEsol": {"guest_Hirshfeld_moment_muB": 0.0}, "RPBE": {"guest_Hirshfeld_moment_muB": 0.0}}], "at_the_interface": [{"form": "in place of Si, 0.3 Å from the plane, towards the TiN", "such_places_per_nm2": 2.82, "r²SCAN": {"site_without_the_guest": {"neighbours": "3 N at a mean 1.85 Å and 2 Mo at a mean 2.73 Å", "Voronoi_volume_A3": 11.9}, "guest_to_neighbours_A": {"N": [1.93, 1.97, 1.99], "Mo": [2.54, 2.98]}, "guest_Voronoi_volume_A3": 12.9, "largest_move_of_the_host_A": 0.11, "guest_Bader_charge_e": 2.17, "guest_Hirshfeld_moment_muB": 0.0, "segregation_energy_eV": -0.68}, "PBEsol": {"guest_Hirshfeld_moment_muB": 0.0}, "RPBE": {"guest_Hirshfeld_moment_muB": 0.0}}, {"form": "in place of Si, 0.3 Å from the plane, towards the TiN (the tightest site)", "such_places_per_nm2": 1.41, "r²SCAN": {"site_without_the_guest": {"neighbours": "3 N at a mean 1.83 Å and 1 Mo at a mean 2.43 Å", "Voronoi_volume_A3": 11.6}, "guest_to_neighbours_A": {"N": [1.94, 1.94, 1.96], "Mo": [2.49, 3.09, 3.09]}, "guest_Voronoi_volume_A3": 12.5, "largest_move_of_the_host_A": 0.1, "guest_Bader_charge_e": 2.21, "guest_Hirshfeld_moment_muB": 0.0, "segregation_energy_eV": -0.67}}, {"form": "in place of Si, 0.3 Å from the plane, towards the TiN", "such_places_per_nm2": 1.41, "r²SCAN": {"site_without_the_guest": {"neighbours": "3 N at a mean 1.91 Å, 1 Ti at a mean 2.41 Å and 1 Mo at a mean 2.42 Å", "Voronoi_volume_A3": 13.2}, "guest_to_neighbours_A": {"N": [1.96, 2.06, 2.06], "Ti": [2.44], "Mo": [2.45]}, "guest_Voronoi_volume_A3": 14.4, "largest_move_of_the_host_A": 0.11, "guest_Bader_charge_e": 2.15, "guest_Hirshfeld_moment_muB": 0.0, "segregation_energy_eV": -0.32}}, {"form": "in place of Si, 2.0 Å from the plane", "such_places_per_nm2": 2.82, "r²SCAN": {"site_without_the_guest": {"neighbours": "4 Si at a mean 2.60 Å, 4 Mo at a mean 2.60 Å and 3 N at a mean 3.79 Å", "Voronoi_volume_A3": 15.6}, "guest_to_neighbours_A": {"Si": [2.56, 2.59, 2.64, 2.74, 3.08, 3.16], "Mo": [2.65, 2.65, 2.7, 2.82], "N": [3.1, 3.85]}, "guest_Voronoi_volume_A3": 16.1, "largest_move_of_the_host_A": 0.07, "guest_Bader_charge_e": 1.87, "guest_Hirshfeld_moment_muB": 0.0, "segregation_energy_eV": -0.17}}, {"form": "in place of Si, 2.1 Å from the plane", "such_places_per_nm2": 1.41, "r²SCAN": {"site_without_the_guest": {"neighbours": "6 Si at a mean 2.76 Å, 4 Mo at a mean 2.58 Å and 3 N at a mean 3.79 Å", "Voronoi_volume_A3": 15.5}, "guest_to_neighbours_A": {"Si": [2.54, 2.54, 2.65, 2.73], "Mo": [2.65, 2.65, 2.65, 2.8], "N": [3.26, 3.76, 3.76]}, "guest_Voronoi_volume_A3": 16.2, "largest_move_of_the_host_A": 0.06, "guest_Bader_charge_e": 1.86, "guest_Hirshfeld_moment_muB": 0.0, "segregation_energy_eV": -0.06}}, {"form": "in place of Si, 0.7 Å from the plane (the roomiest site)", "such_places_per_nm2": 1.41, "r²SCAN": {"site_without_the_guest": {"neighbours": "4 Si at a mean 2.58 Å and 4 Mo at a mean 2.63 Å", "Voronoi_volume_A3": 16.6}, "guest_off_that_site_A": 1.41, "guest_to_neighbours_A": {"N": [1.96], "Mo": [2.67, 3.23, 3.23], "Si": [2.69, 2.72, 2.72, 2.87]}, "guest_Voronoi_volume_A3": 17.1, "largest_move_of_the_host_A": 0.69, "guest_Bader_charge_e": 1.93, "guest_Hirshfeld_moment_muB": 0.0, "segregation_energy_eV": -0.04}}], "lowest_form": {"segregation_energy_eV": {"r²SCAN": -0.68, "PBEsol": -0.69, "RPBE": -0.66}, "agreement": "The methods agree on the sign. In r²SCAN, PBEsol and RPBE the interface binds the guest. They span 0.03 eV, or 4% of the largest."}, "cohesion": {"method": "The cell is parted between its two materials by 13 Å of vacuum, with a dipole correction, and relaxed. The change in the work of separation is the guest's energy on the faces less that in its lowest form at the interface (Rice and Wang's measure), so a positive one strengthens it and a negative one embrittles it. This is ideal brittle parting, with no plasticity, and it matters only as far as the guest gathers there. r²SCAN relaxed 6 of the potential's forms on the faces. The two materials stay joined at the cell's second interface.", "lab_check": "This sort missed its lab check, of the sign of a guest's effect on adhesion. With the guest in the lowest form that counted on either face, r²SCAN (in some cases r²SCAN+rVV10) had the right sign in 12 of 13 cases where it lowers a measured adhesion, and in 6 of 11 where it raises one (3 of 11 before we found values on oxides' faces unsound, and stopped counting them). With the guest kept on the wire's face those were 9 of 13 and 9 of 11. Most of the measurements are loose, and a bare face can be far more reactive than a real one.", "doubts": ["Some of these results are doubtful; see the notes after them."], "with_the_guest_on_the_face_of_the_wire": {"form": "in place of Si, 2.0 Å beneath the outermost plane of the face of MoSi2", "r²SCAN": {"site_without_the_guest": {"neighbours": "6 Si at a mean 2.74 Å and 4 Mo at a mean 2.63 Å", "Voronoi_volume_A3": 16.1}, "guest_off_that_site_A": 0.41, "guest_to_neighbours_A": {"Si": [2.59, 2.62, 2.68, 2.7, 2.7, 2.95], "Mo": [2.67, 2.73, 2.75, 3.1]}, "guest_Voronoi_volume_A3": 17.3, "largest_move_of_the_host_A": 1.0, "guest_Bader_charge_e": 1.87, "guest_Hirshfeld_moment_muB": 0.0, "change_in_work_function_eV": 0.01, "segregation_energy_eV": -0.43}, "PBEsol": {"guest_Hirshfeld_moment_muB": 0.0}, "RPBE": {"guest_Hirshfeld_moment_muB": 0.0}, "change_in_work_of_separation_eV_per_guest": {"r²SCAN": 0.25, "PBEsol": 0.22, "RPBE": 0.24}}, "with_the_guest_on_the_face_of_the_other_material": {"form": "1.1 Å beyond the outermost plane of the face of TiN, with one Si site left empty on the other face", "r²SCAN": {"site_without_the_guest": {"neighbours": "2 Si at a mean 2.43 Å and 2 Mo at a mean 2.51 Å"}, "guest_to_neighbours_A": {"N": [1.9, 1.9, 1.9]}, "largest_move_of_the_host_A": 1.17, "guest_Bader_charge_e": 1.97, "guest_Hirshfeld_moment_muB": 0.5, "change_in_work_function_eV": -1.4}, "PBEsol": {"guest_Hirshfeld_moment_muB": 0.4}, "RPBE": {"guest_Hirshfeld_moment_muB": 0.46}}, "notes_on_the_results": {"doubts": ["The host's moves on the faces count from a stored cell, which moves by up to 1.1 Å with no guest.", "In r²SCAN, PBEsol and RPBE, on the faces, the cell without the guest is magnetic, and the guest can change its moments.", "So its faces are metastable, and the value of a guest that disturbs them is unsure by up to about 0.3 eV."]}}, "structure": {"about": "The lowest form at the interface, relaxed in r²SCAN, in Å, from the guest outwards. The interface is normal to z.", "cell": [[9.035, 0.0, 0.0], [4.496, 7.837, 0.0], [1.022, 0.592, 23.645]], "atoms": "Al 0.00 0.00 0.00; N -0.04 1.62 1.05; N -1.40 -0.99 0.96; N 1.41 -0.99 0.98; Mo 0.11 0.94 -2.36; Ti -1.56 0.91 2.13; Ti 1.56 0.88 2.17; Si 0.09 -1.62 -2.33; Ti 0.00 -1.74 2.38; Si -1.47 -2.58 0.07; Mo 1.37 2.64 -0.07; Si 1.55 -2.60 0.07; Si -2.19 -0.31 -2.28; Si 2.36 -0.32 -2.34; N 0.02 -3.29 0.89; N -0.02 0.00 3.43; N 3.10 1.70 0.96; N -3.16 1.67 1.10; Si -2.18 2.27 -2.25; Si 2.43 2.20 -2.27; Ti -0.05 3.48 2.03; Si -0.02 3.52 -2.09; Ti 3.06 -1.67 2.19; Ti -3.05 -1.69 2.20; Mo -2.14 -2.94 -2.25; Mo 2.31 -2.89 -2.28; N 1.47 2.61 3.38; N -1.54 2.60 3.36; N -2.83 -3.39 1.01; N 2.96 -0.01 3.48; N 1.49 -2.62 3.45; N -1.51 -2.62 3.44; N -3.01 -0.02 3.45; Si -1.04 0.31 -4.53; N -4.52 -0.75 0.97; Si 4.60 0.95 0.00; Mo 1.21 -1.00 -4.57; Ti -0.04 1.73 4.59; Ti 1.51 -0.85 4.63; Si 1.21 1.62 -4.52; Ti -1.54 -0.88 4.66; Ti 3.02 3.41 2.22; Ti 4.46 0.82 2.40; Si -1.06 -2.32 -4.51; Si -4.44 -1.52 -2.25; Mo -4.53 -2.70 -0.07; Mo 4.63 0.98 -2.43; Mo -1.04 2.94 -4.53; Mo -3.30 -1.00 -4.55; Si 3.48 0.32 -4.57; Ti 3.00 1.73 4.67; Ti -0.02 -3.49 4.67; Ti -3.06 1.73 4.67; Si -3.29 1.63 -4.56; Si 1.23 -3.59 -4.51; N 1.47 0.88 5.84; N -1.52 0.89 5.86; N -0.02 -1.74 5.88; Si 4.59 3.55 -2.27; N -4.53 -2.62 3.39; N 4.49 2.62 3.45; Mo 3.46 2.93 -4.56; Ti -3.02 -3.48 4.58; Ti -4.54 -0.87 4.67; Si -3.29 -3.61 -4.48; N -0.05 3.47 5.84; N 3.00 -1.76 5.85; N -3.03 -1.76 5.85; Mo 0.08 0.96 -6.81; Si 0.10 -1.65 -6.79; Ti -0.03 -0.03 7.09; N -6.18 -3.41 1.04; Si -2.18 -0.35 -6.80; Ti 5.99 3.37 2.15; Si 2.33 -0.35 -6.80; N 2.97 3.48 5.85; N 4.49 0.87 5.91; Si -2.15 2.28 -6.80; Si -5.56 -2.30 -4.50; Si 2.35 2.28 -6.79; Si 0.07 3.57 -6.78; Ti 1.46 2.61 7.06; Ti 1.45 -2.60 7.09; Ti -1.52 -2.61 7.11; Ti -1.54 2.61 7.11; Mo -2.17 -2.96 -6.80; Ti 2.96 -0.01 7.17; Ti -3.02 -0.01 7.16; Mo 2.36 -2.96 -6.81; Si -4.41 -1.65 -6.79; Mo 4.61 0.96 -6.81; N 1.51 -0.85 8.12; N -1.53 -0.85 8.13; Ti -6.05 -3.50 4.59; N -0.02 1.74 8.28; Ti -4.54 -2.62 7.06; N 2.87 1.81 8.14; N 0.00 -3.49 8.13; Ti 4.49 2.63 7.16; N -2.96 1.79 8.22; Si 4.59 3.57 -6.80; N 6.01 3.48 5.86; Si -1.03 0.32 -9.08; Mo 1.22 -1.01 -9.05; Si 1.19 1.61 -9.07; N -4.54 -1.00 8.14; Si -1.06 -2.33 -9.05; N -3.03 -3.48 8.22; Mo -1.05 2.91 -9.08; Mo -3.30 -1.00 -9.05; Si 3.50 0.31 -9.04; Si -3.30 1.61 -9.05; Si 1.25 -3.61 -9.07; Si -0.02 0.92 9.94; Mo 3.47 2.91 -9.05; Si -3.29 -3.62 -9.05; Mo -0.01 3.50 9.76; Si 2.41 2.11 9.87; Mo -2.21 -0.46 10.16; Mo 2.20 -0.45 10.17; Si -2.38 2.13 9.95; Si 0.02 -1.72 10.31; Si -2.33 -3.07 9.92; Si 2.28 -3.06 9.94; N -6.03 -3.47 8.28; Si -5.56 -2.33 -9.06; Si -4.51 -1.55 9.87; Si 4.46 0.85 10.38; Si 0.11 -1.65 -11.27; Mo 0.08 0.96 -11.35; Si 2.32 -0.37 -11.23; Si -2.18 -0.35 -11.32; Mo 4.49 3.57 10.16; Si 2.33 2.28 -11.32; Si -2.14 2.27 -11.38; Mo -2.18 -2.98 -11.27; Si 0.05 3.54 -11.43; Mo 2.36 -2.98 -11.35; Mo 4.63 0.96 -11.28; Si -4.40 -1.69 -11.32; Si 4.60 3.55 -11.32"}, "run_times": ["relaxations with the learned potential PET-MAD, which propose the guest's sites, 3 runs (81 to 141 atoms): 56 to 397 s each on 16 vCPUs (AMD EPYC, Intel Xeon).", "r²SCAN relaxation, 13 runs (81 to 141 atoms): 33 to 1,152 s each on 8 vCPUs (AMD EPYC, AMD EPYC 9755, Intel Xeon).", "r²SCAN single point, with a search for lower electronic states, in the DFT code, 4 runs (81 atoms): 231 to 500 s each on 8 vCPUs (AMD EPYC).", "PBEsol stresses of the perfect crystal, for its lattice, in the DFT code (3 atoms): 20 s on 16 vCPUs (AMD EPYC).", "PBEsol single point, with a search for lower electronic states, in the DFT code, 4 runs (81 atoms): 78 to 196 s each on 8 vCPUs (AMD EPYC).", "RPBE stresses of the perfect crystal, for its lattice, in the DFT code (3 atoms): 19 s on 16 vCPUs (AMD EPYC).", "RPBE single point, with a search for lower electronic states, in the DFT code, 4 runs (81 atoms): 91 to 208 s each on 8 vCPUs (AMD EPYC).", "r²SCAN single point, with a search for lower electronic states, in the DFT code, 7 runs (141 atoms): 427 to 1,493 s each on 16 vCPUs (AMD EPYC, Intel Xeon).", "PBEsol single point, with a search for lower electronic states, in the DFT code (141 atoms): 244 s on 16 vCPUs (Intel Xeon).", "PBEsol single point, with a search for lower electronic states, in the DFT code, 2 runs (141 atoms): 29 to 33 s each on one H200.", "RPBE single point, with a search for lower electronic states, in the DFT code (141 atoms): 569 s on 16 vCPUs (Intel Xeon).", "RPBE single point, with a search for lower electronic states, in the DFT code, 2 runs (141 atoms): 32 to 33 s each on one H200.", "r²SCAN relaxation (141 atoms): 34 s on one H200.", "r²SCAN relaxation, 2 runs (141 atoms): 1,213 to 1,236 s each on 16 vCPUs (Intel Xeon 6975P-C).", "r²SCAN relaxation, 8 runs (141 to 432 atoms): 15 to 40 s each on one H100.", "r²SCAN single point, with a search for lower electronic states, in the DFT code (141 atoms): 35 s on one H200.", "r²SCAN single point, with a search for lower electronic states, in the DFT code, 4 runs (141 to 432 atoms): 45 to 80 s each on one H100.", "PBEsol single point, with a search for lower electronic states, in the DFT code, 4 runs (141 to 432 atoms): 23 to 39 s each on one H100.", "RPBE single point, with a search for lower electronic states, in the DFT code, 4 runs (141 to 432 atoms): 28 to 36 s each on one H100.", "rev-vdW-DF2 stresses of the perfect crystal, for its lattice, in the DFT code (3 atoms): 36 s on 16 vCPUs (Intel Xeon).", "rev-vdW-DF2 single point, with a search for lower electronic states, in the DFT code, 2 runs (81 atoms): 112 to 135 s each on 8 vCPUs (AMD EPYC).", "rev-vdW-DF2 single point, with a search for lower electronic states, in the DFT code, 2 runs (432 atoms): 21 to 34 s each on one H100."]}